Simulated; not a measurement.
{"material": "amorphous As₃₆Se₆₄", "family": "selector and phase-change alloys", "design": {"base": "Se", "second": "As", "second_percent": 36, "third": null, "third_percent": 0, "fourth": null, "fourth_percent": 0}, "nominal_atomic_percent": {"As": 36.0, "Se": 64.0}, "method": "One cell of this glass, which learned potentials quenched from the melt and DFT then relaxed. One cell's values scatter about the glass's. The melts were cooled under a load, which was chosen to bring six trial glasses near their measured densities. So fast a quench leaves more disorder than a real glass has, and the composition may really crystallise or unmix. VASP then calculated the cells in r²SCAN+rVV10 at one k-point, without spin. A learned potential proposes how the ions follow a strain or a field, and directions in which it slides are pinned. That can leave one cell's modulus a fifth too high. The moduli are Voigt's averages, an upper bound. Neighbours are counted within 0.4 Å of the sum of their covalent radii but not across four-membered rings, and their means are over the atoms. The mean bond length averages each kind of bond's median. The formation energy is from the elements' crystals and molecules, with no correction. The electrons' responses are plain r²SCAN's. The spectrum is of independent electrons on a finer mesh, with the empty bands raised by HSE06's shift. Tauc's line is fitted where α is 100,000 to 400,000 per cm. The index is at 1550 nm, from that spectrum alone. The index leaves out the defects' absorption, below the Tauc gap or under 0.25 eV in r²SCAN. A nearly gapless cell's index can be a fifth from the others'.", "check_against_measurements": {"summary": "Against measurements on chalcogenide films and glasses, this method's mean error, and its root-mean-square error in a change, were: density 3% low and 4% (32 cases, and 1 with no value); Young's modulus 14% low and 20% (32 cases); index 7% high and 11% (18 cases); dielectric constant κ 4% high and 24% (8 cases, and 2 with no value); Tauc gap 22% low and 29% (27 cases). Over amorphous materials of all sorts, they were 1% high and 2% for 50 bond lengths, and 1% high and 13% for 53 coordination numbers. Between like materials the Tauc gap did no better than predicting no change. There were too few cases to judge dielectric constant κ. No formation energy or thermal conductivity was compared.", "properties": {"density": {"bar": "met", "least_change_taken_as_resolved": "10%"}, "Young's modulus": {"bar": "missed, with an error in a change of 20%, against a bar of 13% and 44% for predicting no change", "least_change_taken_as_resolved": "22%"}, "refractive index": {"bar": "missed, with an error in a change of 11%, against a bar of 3.5% and 22% for predicting no change", "least_change_taken_as_resolved": "13%"}, "mean bond length": {"bar": "missed, with an error in a change of 2.7% among films, against a bar of 2% and 22% for predicting no change", "least_change_taken_as_resolved": "4%"}, "mean coordination number": {"bar": "missed, with an error in a change of 13% (15% among films), against a bar of 10% and 69% for predicting no change", "least_change_taken_as_resolved": "17%"}}, "failed": {"Tauc gap, between like materials": "an error in a change of 29%, against a bar of 9% and 24% for predicting no change"}}, "atoms_in_the_cell": {"As": 36, "Se": 64}, "density_g_per_cm3": 4.353, "youngs_modulus_gpa": 13.892, "mean_coordination": 2.36, "mean_bond_length_angstrom": 2.415, "formation_energy_ev_per_atom": -0.03, "bulk_modulus_gpa": 12.612, "shear_modulus_gpa": 5.276, "failures": [], "structure_from_the_learned_potential": {"cubic_cell_side_angstrom": 14.288, "positions_angstrom": {"As": [[0.695, 6.352, 5.764], [5.459, 9.147, 4.815], [11.004, 6.922, 3.066], [6.042, 1.677, 6.309], [11.68, 10.408, 3.363], [8.69, 11.192, 8.781], [9.622, 5.44, 7.123], [0.023, 4.724, 0.243], [14.114, 12.833, 14.202], [13.305, 9.445, 10.681], [6.743, 8.798, 8.108], [14.188, 2.992, 10.47], [11.507, 10.935, 6.584], [10.721, 3.211, 4.756], [10.197, 8.271, 9.225], [11.734, 1.149, 1.482], [7.742, 5.211, 11.293], [1.434, 0.405, 8.647], [2.799, 10.092, 2.451], [10.612, 5.49, 13.846], [13.766, 4.008, 3.285], [1.457, 6.093, 11.44], [1.253, 9.523, 13.33], [3.434, 13.315, 13.44], [5.5, 12.809, 4.269], [8.746, 14.019, 0.646], [10.134, 14.003, 10.79], [1.502, 11.594, 9.101], [4.171, 0.954, 1.68], [4.173, 6.473, 7.09], [0.376, 12.613, 5.822], [4.77, 5.588, 13.247], [4.874, 3.993, 4.117], [9.409, 10.84, 12.075], [2.894, 7.625, 2.716], [3.856, 13.997, 8.49]], "Se": [[10.724, 12.193, 4.63], [10.731, 2.024, 10.34], [4.005, 4.386, 0.885], [7.272, 14.057, 5.394], [9.794, 8.907, 3.622], [6.555, 6.996, 14.058], [6.949, 3.703, 5.299], [1.335, 9.339, 9.899], [5.88, 13.571, 2.013], [13.041, 9.65, 5.238], [10.55, 0.716, 13.648], [8.178, 10.459, 14.098], [1.72, 4.167, 12.909], [0.58, 2.755, 1.566], [3.451, 8.585, 13.557], [2.063, 8.166, 4.914], [6.683, 11.154, 7.479], [4.287, 10.325, 0.593], [1.924, 6.096, 7.82], [11.588, 7.347, 0.709], [5.276, 7.429, 3.126], [12.759, 11.831, 10.8], [6.888, 0.619, 9.401], [12.878, 13.325, 1.907], [12.377, 3.878, 13.352], [7.403, 11.051, 10.798], [6.741, 7.353, 11.732], [1.462, 4.384, 4.601], [9.896, 4.112, 1.419], [4.374, 8.521, 8.355], [7.158, 7.852, 5.927], [4.085, 1.802, 4.904], [10.397, 5.857, 9.381], [12.964, 12.602, 7.539], [0.092, 7.412, 12.952], [6.088, 3.8, 12.28], [4.601, 1.126, 13.604], [1.735, 2.77, 8.91], [13.829, 5.365, 10.151], [4.716, 1.347, 10.013], [8.912, 5.779, 2.733], [3.701, 12.096, 9.994], [12.309, 11.554, 13.11], [12.568, 2.14, 8.891], [12.496, 8.729, 8.549], [4.795, 4.765, 8.724], [2.159, 11.282, 6.798], [0.638, 9.842, 1.413], [1.104, 0.565, 6.273], [11.729, 4.952, 6.119], [7.06, 5.381, 8.94], [1.652, 13.782, 11.805], [5.956, 3.635, 2.002], [10.253, 1.683, 6.534], [12.779, 2.054, 4.324], [9.465, 13.455, 8.494], [14.159, 0.587, 12.923], [6.789, 10.842, 3.675], [7.999, 0.597, 11.548], [9.683, 0.622, 2.684], [8.808, 3.176, 7.701], [9.528, 11.775, 1.198], [2.333, 13.629, 1.257], [10.327, 8.575, 11.615]]}}, "structure_relaxed_by_dft": {"cubic_cell_side_angstrom": 14.353, "positions_angstrom": {"As": [[0.686, 6.264, 5.897], [5.351, 9.346, 4.71], [11.029, 7.125, 2.859], [6.198, 1.751, 6.395], [11.659, 10.57, 3.483], [8.65, 11.354, 8.899], [9.753, 5.478, 7.152], [0.047, 4.772, 0.253], [14.193, 12.782, 14.349], [13.286, 9.628, 10.911], [6.804, 8.847, 8.003], [0.44, 2.604, 10.305], [11.443, 11.127, 6.788], [10.879, 3.195, 4.825], [10.338, 8.412, 9.164], [11.915, 1.185, 1.502], [7.767, 5.407, 11.325], [1.834, 0.177, 8.327], [2.079, 9.991, 2.506], [10.59, 5.304, 13.861], [13.931, 3.977, 3.313], [1.335, 5.945, 11.419], [0.777, 9.132, 13.561], [3.725, 13.458, 13.418], [5.569, 13.037, 4.166], [8.891, 14.304, 0.589], [10.144, 14.102, 10.66], [1.49, 11.535, 9.265], [4.086, 1.011, 1.773], [4.204, 6.486, 7.17], [0.412, 12.26, 5.813], [4.801, 5.787, 13.355], [5.012, 4.132, 4.227], [9.392, 11.01, 12.111], [2.697, 7.591, 2.762], [4.277, 13.822, 8.582]], "Se": [[10.618, 12.282, 4.793], [11.151, 1.917, 10.215], [4.037, 4.619, 0.965], [7.334, 14.133, 5.443], [9.733, 9.074, 3.292], [6.505, 7.343, 14.064], [7.118, 3.734, 5.329], [1.343, 9.428, 10.39], [6.073, 13.986, 2.01], [12.733, 9.588, 5.464], [10.795, 0.778, 13.715], [8.166, 10.664, 14.153], [1.746, 4.155, 13.025], [0.724, 2.799, 1.588], [3.029, 8.345, 13.817], [2.021, 8.094, 5.03], [6.808, 11.208, 7.401], [3.37, 10.447, 0.51], [1.961, 6.054, 7.932], [11.318, 7.39, 0.42], [5.112, 7.677, 2.971], [12.793, 12.015, 10.923], [6.907, 1.709, 9.792], [13.017, 13.398, 1.981], [12.5, 3.864, 13.418], [7.333, 11.295, 10.92], [6.712, 7.556, 11.738], [1.503, 4.353, 4.691], [9.992, 4.125, 1.566], [4.438, 8.543, 8.409], [7.022, 7.95, 5.783], [4.185, 1.982, 5.062], [10.516, 6.002, 9.386], [13.108, 12.764, 7.479], [14.006, 7.096, 12.722], [6.2, 4.012, 12.466], [4.387, 1.4, 13.771], [1.991, 2.564, 8.416], [13.989, 4.863, 10.071], [4.753, 0.978, 10.393], [8.992, 5.858, 2.766], [3.794, 11.884, 9.97], [12.233, 11.78, 13.203], [13.054, 1.8, 8.832], [12.709, 8.844, 8.712], [4.872, 4.772, 8.795], [1.934, 10.809, 7.013], [0.011, 9.154, 1.572], [1.614, 14.351, 5.938], [11.874, 4.996, 6.153], [7.106, 5.498, 8.942], [1.816, 13.692, 11.894], [5.955, 3.735, 2.06], [10.529, 1.733, 6.691], [12.927, 2.008, 4.343], [9.239, 13.665, 8.461], [0.141, 0.478, 13.12], [6.724, 10.987, 3.555], [8.324, 1.196, 11.58], [9.848, 0.638, 2.699], [8.979, 3.179, 7.707], [9.446, 12.003, 1.232], [2.609, 13.44, 1.224], [10.266, 8.698, 11.561]]}}, "run_times": ["melt and quench on a learned NEP in LAMMPS, and an anneal on PET-MAD-S 1.6, 6 runs (100 atoms): 827 to 885 s each on 4 vCPUs (AMD EPYC, Intel Xeon).", "r²SCAN+rVV10 relaxation in VASP, 6 runs (100 atoms): 486 to 1,568 s each on 16 vCPUs (AMD EPYC).", "r²SCAN response to a field in VASP, 4 runs (100 atoms): 965 to 2,061 s each on 16 vCPUs (AMD EPYC).", "r²SCAN+rVV10 force constants in VASP, 4 runs (100 atoms): 371 to 847 s each on 16 vCPUs (AMD EPYC, Intel Xeon).", "r²SCAN+rVV10 elastic constants in VASP, 6 runs (100 atoms): 605 to 753 s each on 16 vCPUs (AMD EPYC, Intel Xeon).", "HSE06 levels in VASP, 4 runs (100 atoms): 133 to 297 s each on 16 vCPUs (AMD EPYC).", "r²SCAN optical spectrum in VASP, 4 runs (100 atoms): 310 to 749 s each on 16 vCPUs (AMD EPYC, Intel Xeon)."]}